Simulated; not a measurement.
{"formula": "C6H2N3O7Tl", "space_group": "P2_1/c", "property": "Bader charges", "method": {"name": "r²SCAN+rVV10, with Bader's analysis of the density", "program": "our DFT code", "known_error": "In our tests on over 100 crystals, our DFT code's and VASP's mean charges of an element differed by 0.01 e in the median, and by about 0.3 e at most, in perchlorates, where our DFT code's match a calculation with all the electrons."}, "notes": ["Sites are numbered by element in the order of the structure's list, and are given only where an element's atoms differ by 0.05 e or more.", "A Bader charge is not an oxidation state: in a salt it's usually smaller, and in an alloy it also counts how the atoms share the space.", "Our own script averages the atoms' charges, and gives any maximum of the density on a bond between two like atoms of a non-metal or metalloid to those atoms.", "The values leave out spin–orbit coupling.", "The remaining notes are on the crystal's structure and ground state.", "The gap in r²SCAN+rVV10 is typically 20 to 30% too narrow, by our tests."], "caution": "The crystal's structure or ground state is in some doubt; see the notes after the results.", "values": {"mean_charges_e": {"Tl": 0.9, "C": 0.32, "O": -0.6, "N": 0.34, "H": 0.19}, "charges_of_unlike_sites_e": {"C1": 0.04, "C2": 0.23, "C3": 0.3, "C4": 1.02, "C5": 0.24, "C6": 0.05, "O1": -0.48, "O2": -0.49, "O3": -0.49, "O4": -0.49, "O5": -1.21, "O6": -0.5, "O7": -0.54}, "mean_basin_volumes_Å3": {"Tl": 27.4, "C": 9.0, "O": 15.2, "N": 7.2, "H": 4.7}}, "structure": {"cell": {"a": 3.69, "b": 15.983, "c": 14.867, "beta": 87.6}, "sites": [["Tl", "4e", 0.022, 0.0337, 0.1851], ["C", "4e", 0.2694, 0.6466, 0.9563], ["C", "4e", 0.272, 0.7154, 0.9004], ["C", "4e", 0.3905, 0.6545, 0.0432], ["C", "4e", 0.4165, 0.7035, 0.4257], ["C", "4e", 0.4817, 0.2017, 0.9807], ["C", "4e", 0.5049, 0.731, 0.0765], ["O", "4e", 0.0543, 0.7353, 0.2663], ["O", "4e", 0.0282, 0.6316, 0.7926], ["O", "4e", 0.1825, 0.0748, 0.9877], ["O", "4e", 0.2388, 0.5184, 0.0773], ["O", "4e", 0.4453, 0.6415, 0.3754], ["O", "4e", 0.4811, 0.1082, 0.8643], ["O", "4e", 0.5191, 0.5914, 0.1761], ["N", "4e", 0.1122, 0.7032, 0.8133], ["N", "4e", 0.3829, 0.5832, 0.1017], ["N", "4e", 0.3741, 0.1231, 0.9423], ["H", "4e", 0.1691, 0.5874, 0.9327], ["H", "4e", 0.4144, 0.237, 0.3545]], "relaxed_in": "r²SCAN+rVV10", "starting_structure": "a measured one from the Crystallography Open Database"}, "ground_state": {"method": "r²SCAN+rVV10", "program": "our DFT code", "energy_above_hull_meV_per_atom": 659, "magnetic_order": "none"}, "notes_on_the_results": {"notes": ["The remaining notes are on the crystal's structure and ground state.", "The crystal's relaxation moved far from the starting structure.", "Its volume ends 9% smaller and its cell's a ends 7% shorter than in the measured structure from which it began."]}, "run_times": {"this_property": ["Our DFT code, r²SCAN+rVV10 single point with Bader charges (76 atoms, 48 k-points): 86 s on 16 vCPUs (AMD EPYC)."]}}